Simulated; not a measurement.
{"material": "amorphous Si₆₉B₃₁ oxide", "nominal_atomic_percent": {"B": 10.9, "O": 64.85, "Si": 24.25}, "how_its_cells_were_made": "The learned potential PET-MAD-S 1.6 cooled 6 melts of about 99 atoms (starting temperature 4400 to 4500 K) at 120 K/ps, with its pressure corrected to DFT's, to 45% of their starting temperature, and then to 300 K in a few ps. VASP, in r²SCAN+rVV10 without spin, then relaxed each glass's atoms and volume at 0 K. Springs kept the hot anions from pairing. So fast a quench leaves more disorder than a real glass has, and the composition may really crystallise or unmix.", "cell": "Number 4 of 6. One cell's values scatter about the glass's.", "atoms_in_the_cell": {"B": 12, "O": 66, "Si": 24}, "structure": {"method": "A learned potential's quench, last relaxed in r²SCAN+rVV10 by our DFT code.", "cubic_cell_side_angstrom": 11.221, "positions_angstrom": {"B": [[6.46, 4.08, 5.7], [9.84, 4.22, 7.35], [10.88, 10.93, 9.91], [0.96, 1.72, 9.77], [3.97, 4.08, 1.72], [10.65, 10.57, 3.12], [6.08, 5.28, 8.86], [9.36, 4.45, 2.5], [9.32, 9.16, 10.42], [6.94, 3.14, 7.77], [9.0, 2.69, 9.07], [0.61, 5.16, 3.18]], "O": [[4.32, 1.49, 4.63], [5.37, 3.9, 4.93], [9.31, 2.41, 10.38], [9.96, 3.19, 8.23], [4.79, 0.87, 10.29], [8.87, 9.02, 9.15], [10.82, 7.5, 1.17], [8.02, 10.88, 7.51], [9.93, 9.73, 2.33], [6.98, 5.33, 5.78], [8.3, 7.44, 6.38], [10.01, 9.34, 6.75], [6.67, 6.34, 8.2], [3.78, 8.41, 7.09], [1.0, 1.76, 8.42], [2.05, 0.77, 3.63], [1.72, 8.4, 5.55], [5.56, 5.46, 10.1], [6.11, 6.66, 3.24], [5.42, 0.35, 1.55], [1.37, 2.75, 10.54], [8.67, 8.61, 0.24], [5.87, 9.43, 8.2], [10.35, 11.12, 8.67], [6.22, 10.39, 5.7], [7.73, 2.46, 8.64], [7.17, 3.69, 0.02], [10.75, 0.67, 2.79], [8.38, 9.37, 4.67], [8.15, 4.95, 2.94], [2.99, 4.01, 0.78], [5.65, 0.75, 7.76], [10.49, 4.9, 3.08], [3.52, 2.08, 8.25], [3.03, 1.39, 0.93], [10.46, 9.89, 10.7], [0.09, 10.13, 4.25], [7.15, 6.18, 0.85], [4.07, 8.32, 9.93], [6.19, 2.41, 2.97], [1.04, 2.65, 2.03], [10.62, 4.36, 6.25], [2.27, 0.91, 6.27], [3.56, 10.58, 8.57], [0.57, 0.57, 10.43], [3.53, 10.13, 0.46], [0.27, 2.48, 4.58], [4.5, 7.97, 1.58], [2.17, 7.78, 0.52], [10.5, 7.73, 4.78], [4.05, 7.81, 4.38], [7.03, 3.03, 6.41], [6.03, 4.04, 8.28], [1.23, 4.89, 4.37], [7.83, 1.41, 1.15], [5.15, 4.69, 1.42], [8.55, 7.53, 2.59], [8.89, 5.16, 7.64], [1.86, 3.45, 6.53], [1.3, 8.24, 2.99], [1.3, 5.79, 2.18], [3.51, 10.23, 5.04], [3.78, 3.46, 2.93], [9.4, 3.51, 1.51], [5.99, 9.24, 3.36], [7.34, 0.16, 3.42]], "Si": [[3.03, 0.54, 4.89], [7.47, 6.33, 2.44], [2.07, 2.68, 0.78], [4.2, 0.37, 0.5], [4.36, 0.78, 8.73], [6.45, 10.65, 7.28], [1.12, 7.32, 1.67], [6.23, 4.99, 0.27], [2.16, 2.09, 7.36], [3.31, 8.7, 5.54], [9.29, 8.44, 5.61], [9.32, 10.08, 7.99], [0.69, 3.79, 5.45], [9.52, 8.36, 1.61], [0.61, 8.59, 4.41], [0.73, 1.65, 3.27], [4.29, 9.11, 8.49], [8.41, 2.76, 0.47], [6.98, 10.08, 4.31], [7.73, 6.09, 6.99], [5.1, 7.92, 3.12], [6.7, 1.06, 2.25], [3.61, 8.52, 0.3], [4.91, 2.79, 3.88]]}}, "density": {"method": "The volume that VASP's r²SCAN+rVV10 gave after the learned potential's quench.", "known_error": "It was 4% from the measured density (root mean square) in 45 oxide glasses and dense films.", "g_per_cm3": 2.19}, "thermal_conductivity": {"method": "Calculated by the harmonic theory of Allen and Feldman, in r²SCAN+rVV10 without spin, by our plane-wave PAW DFT code. That relaxed the cell's atoms again at its volume, to 0.003 eV/Å, and found its force constants by perturbation theory, at 500 eV and Γ. They were interpolated to 4×4×4 wavevectors, with the long-ranged forces of the Born charges. A mode's diffusivity sums its couplings to the others by the heat flux, and we gave that sum's delta function a Gaussian's standard deviation of 1.7 meV, which is four spacings of the lower half of the modes. The modes have Bose–Einstein statistics, and the structure is frozen at every temperature. Anharmonicity, the long free paths of sound waves, any electrons' heat and a film's interfaces are left out.", "known_error": "It usually reads low, and it failed its check on films. For about 55 bulk oxide glasses at room temperature, it gave a median 0.8 of the measured value, and 0.65 to 1.1 for eight in ten. About a quarter of those were measured as diffusivities, which we multiplied by our own heat capacities. For 19 oxide and nitride films the median was 0.8 too, but that range was 0.5 to 1.6, and it predicted the changes between one laboratory's films no better than assuming none. In–Zn and In–Ga–Zn oxides read 0.45 to 0.75, and no oxide of Hf or Zr could be checked. Other temperatures are nearly unchecked, and the cold values can be much lower still, as Si₃N₄'s was at 100 K.", "at_300_k_w_per_m_k": 0.75, "along_x_y_and_z_at_300_k_w_per_m_k": [0.703, 0.592, 0.954], "by_temperature_w_per_m_k": {"100 K": 0.363, "150 K": 0.507, "200 K": 0.611, "250 K": 0.689, "300 K": 0.75, "400 K": 0.836, "500 K": 0.893, "600 K": 0.932}}, "dielectric_response": {"method": "Perturbation theory in r²SCAN+rVV10 by our DFT code, on a shifted 2×2×2 mesh, with the ions' part from the harmonic modes at Γ. One soft mode can dominate that part in a cell.", "known_error": "These weren't themselves checked against measurements. In 356 oxide cells both constants were a median 2% above those of a method in VASP, whose static constant erred by about 25% against measured oxides. That one was 1.6 to 1.8 times too high for five of nine films with much La or Zr, and only 0.4 to 0.6 of the four highest measured constants, those of Nb₂O₅, SrTa₂O₆, LaLuO₃ and a bismuth borate.", "electronic_dielectric_constant": 2.17, "static_dielectric_constant": 3.71, "mean_born_charges_e": {"B": 2.19, "O": -1.57, "Si": 3.23}}, "run_times": ["r²SCAN+rVV10 relaxation, perturbation theory with a field and Allen–Feldman sums in our DFT code (102 atoms): 362 s on 16 vCPUs (AMD EPYC)."]}